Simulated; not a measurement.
{"material": "amorphous Zn₅₃Sn₃₉Ga₈ oxide", "nominal_atomic_percent": {"Ga": 3.29, "O": 58.85, "Sn": 16.05, "Zn": 21.81}, "how_its_cells_were_made": "The learned potential PET-MAD-S 1.6 cooled 6 melts of about 101 atoms (starting temperature 3300 to 3600 K) at 72 to 80 K/ps, with its pressure corrected to DFT's, to 45% of their starting temperature, and then to 300 K in a few ps. VASP, in r²SCAN+rVV10 without spin, then relaxed each glass's atoms and volume at 0 K. Springs kept the hot anions from pairing. So fast a quench leaves more disorder than a real glass has, and the composition may really crystallise or unmix.", "cell": "Number 1 of 6. One cell's values scatter about the glass's.", "atoms_in_the_cell": {"Ga": 4, "O": 60, "Sn": 16, "Zn": 22}, "structure": {"method": "A learned potential's quench, last relaxed in r²SCAN+rVV10 by our DFT code.", "cubic_cell_side_angstrom": 10.791, "positions_angstrom": {"Ga": [[9.38, 1.86, 2.84], [4.01, 1.34, 6.7], [2.6, 9.97, 2.86], [2.47, 0.23, 10.64]], "O": [[4.3, 9.2, 2.85], [9.56, 1.03, 9.33], [1.72, 8.6, 6.83], [4.0, 3.54, 1.01], [4.59, 0.28, 8.12], [3.07, 1.04, 2.57], [4.79, 8.03, 5.36], [4.3, 0.44, 0.14], [9.69, 4.12, 5.05], [7.73, 10.25, 1.49], [1.06, 7.42, 9.34], [7.95, 3.0, 2.98], [1.86, 8.54, 3.9], [5.73, 8.09, 0.37], [9.94, 8.98, 2.23], [6.28, 5.12, 10.53], [7.07, 3.55, 5.43], [10.58, 3.13, 8.37], [6.38, 2.02, 0.54], [7.14, 7.76, 7.99], [1.87, 10.29, 9.01], [1.81, 9.81, 1.11], [3.35, 10.62, 5.67], [8.54, 6.65, 10.64], [2.22, 4.61, 2.85], [8.56, 0.71, 4.04], [2.34, 2.08, 7.44], [0.6, 4.62, 0.14], [6.95, 5.35, 2.46], [1.44, 1.73, 10.35], [0.83, 5.09, 7.2], [8.21, 4.6, 7.98], [5.68, 5.45, 7.95], [4.25, 8.08, 8.45], [5.88, 0.36, 3.13], [9.77, 5.64, 2.86], [0.17, 2.8, 2.78], [0.09, 10.7, 7.09], [5.18, 2.91, 3.33], [2.91, 4.89, 8.76], [0.95, 7.02, 1.63], [5.72, 0.9, 5.71], [1.71, 3.29, 5.13], [3.22, 5.91, 6.1], [7.17, 2.11, 8.24], [4.89, 2.97, 8.97], [10.02, 9.24, 10.03], [4.38, 6.35, 3.16], [0.85, 6.31, 4.69], [9.52, 8.42, 4.66], [7.16, 9.4, 5.21], [6.94, 10.37, 9.66], [7.0, 8.14, 2.83], [9.85, 1.03, 1.24], [3.51, 6.19, 0.19], [9.85, 7.66, 7.3], [1.03, 0.16, 3.8], [8.94, 3.59, 0.26], [4.45, 3.17, 6.36], [7.46, 6.36, 5.25]], "Sn": [[0.26, 8.98, 8.26], [8.12, 4.85, 4.02], [4.73, 1.75, 1.72], [7.4, 6.05, 9.08], [6.25, 3.62, 7.3], [5.76, 1.22, 9.49], [2.64, 4.06, 6.79], [0.09, 7.57, 3.35], [8.22, 7.97, 6.22], [4.4, 4.52, 10.11], [5.14, 9.94, 4.76], [8.72, 10.63, 10.63], [6.69, 1.91, 4.28], [0.69, 1.33, 8.45], [0.56, 4.47, 3.92], [8.31, 9.56, 3.39]], "Zn": [[2.9, 7.02, 9.29], [9.7, 5.37, 0.8], [4.73, 6.86, 6.96], [5.99, 7.0, 4.04], [0.08, 2.74, 0.56], [0.44, 8.18, 0.29], [8.76, 2.85, 9.24], [1.88, 1.93, 3.78], [5.89, 9.62, 1.59], [0.87, 4.81, 9.11], [5.88, 8.77, 9.29], [3.29, 9.6, 7.68], [1.98, 5.45, 1.18], [1.27, 10.05, 5.51], [4.16, 4.46, 2.91], [7.2, 6.94, 1.26], [4.36, 7.34, 1.52], [3.08, 7.07, 4.46], [1.21, 6.81, 6.53], [0.24, 10.58, 2.04], [7.19, 3.79, 1.1], [9.86, 4.22, 6.93]]}}, "density": {"method": "The volume that VASP's r²SCAN+rVV10 gave after the learned potential's quench.", "known_error": "It was 4% from the measured density (root mean square) in 45 oxide glasses and dense films.", "g_per_cm3": 6.05}, "thermal_conductivity": {"method": "Calculated by the harmonic theory of Allen and Feldman, in r²SCAN+rVV10 without spin, by our plane-wave PAW DFT code. That relaxed the cell's atoms again at its volume, to 0.003 eV/Å, and found its force constants by perturbation theory, at 500 eV and Γ. They were interpolated to 4×4×4 wavevectors, with the long-ranged forces of the Born charges. A mode's diffusivity sums its couplings to the others by the heat flux, and we gave that sum's delta function a Gaussian's standard deviation of 0.98 meV, which is four spacings of the lower half of the modes. The modes have Bose–Einstein statistics, and the structure is frozen at every temperature. Anharmonicity, the long free paths of sound waves, any electrons' heat and a film's interfaces are left out.", "known_error": "It usually reads low, and it failed its check on films. For about 55 bulk oxide glasses at room temperature, it gave a median 0.8 of the measured value, and 0.65 to 1.1 for eight in ten. About a quarter of those were measured as diffusivities, which we multiplied by our own heat capacities. For 19 oxide and nitride films the median was 0.8 too, but that range was 0.5 to 1.6, and it predicted the changes between one laboratory's films no better than assuming none. In–Zn and In–Ga–Zn oxides read 0.45 to 0.75, and no oxide of Hf or Zr could be checked. Other temperatures are nearly unchecked, and the cold values can be much lower still, as Si₃N₄'s was at 100 K.", "at_300_k_w_per_m_k": 0.815, "along_x_y_and_z_at_300_k_w_per_m_k": [0.782, 0.845, 0.818], "by_temperature_w_per_m_k": {"100 K": 0.46, "150 K": 0.603, "200 K": 0.701, "250 K": 0.768, "300 K": 0.815, "400 K": 0.873, "500 K": 0.904, "600 K": 0.923}}, "dielectric_response": {"method": "Perturbation theory in r²SCAN+rVV10 by our DFT code, on a shifted 2×2×2 mesh, with the ions' part from the harmonic modes at Γ. One soft mode can dominate that part in a cell.", "known_error": "These weren't themselves checked against measurements. In 356 oxide cells both constants were a median 2% above those of a method in VASP, whose static constant erred by about 25% against measured oxides. That one was 1.6 to 1.8 times too high for five of nine films with much La or Zr, and only 0.4 to 0.6 of the four highest measured constants, those of Nb₂O₅, SrTa₂O₆, LaLuO₃ and a bismuth borate.", "electronic_dielectric_constant": 4.18, "static_dielectric_constant": 14.6, "mean_born_charges_e": {"Ga": 2.93, "O": -2.05, "Sn": 3.99, "Zn": 2.16}}, "run_times": ["r²SCAN+rVV10 relaxation, perturbation theory with a field and Allen–Feldman sums in our DFT code (102 atoms): 891 s on 16 vCPUs (AMD EPYC)."]}